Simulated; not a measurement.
{"formula": "MgGaAlSe4", "space_group": "I-4", "property": "Seebeck coefficient against doping and temperature", "of": {"carriers": "electrons"}, "method": {"name": "Boltzmann equation at a constant relaxation time, on r²SCAN's bands with spin–orbit coupling and without rVV10", "program": "The DFT code and BoltzTraP2 26.3.1", "known_error": "In our only tests with gaps over 1 eV in r²SCAN, on three oxides and TiCoSb, whose gaps reach 2.2 eV, it fell short of all 14 measured coefficients, typically by a third."}, "notes": ["BoltzTraP2 interpolated the bands from 310 k-points that symmetry leaves distinct, and misses further points near the edges by about 2 meV.", "Each mass is that of one parabolic band with as many electrons and the same conductivity or Seebeck coefficient.", "The values without an axis are for grains of all orientations side by side.", "While one sign of carrier conducts, the coefficient depends on how the relaxation time changes with energy, and not on its length. The second set of values has scattering in proportion to the density of states, which in doped crystals missed measurements by more, nearly always falling short, and sometimes had the wrong sign.", "Doping only moves the Fermi level in the static crystal's bands, which is crude at 10²¹ per cm³. Phonon drag and polarons are left out, and whether the crystal can be so doped or so heated isn't calculated.", "The remaining notes are on the crystal's structure and ground state.", "The gap in r²SCAN+rVV10 is typically 20 to 30% too narrow, by our tests."], "values": {"net_doping_per_cm3": [1e+18, 1e+19, 1e+20, 1e+21], "seebeck_coefficient_microvolt_per_K": {"300 K": [-318, -140, -56, -34], "600 K": [-423, -236, -121, -69], "900 K": [-520, -329, -185, -100]}, "seebeck_coefficient_with_scattering_by_density_of_states_microvolt_per_K": {"300 K": [-265, -97, 22, 15], "600 K": [-352, -163, -8, 25], "900 K": [-414, -220, -50, 29]}, "seebeck_coefficient_by_axis_microvolt_per_K": {"a": {"300 K": [-318, -140, -55, -39], "600 K": [-423, -236, -121, -78], "900 K": [-521, -331, -188, -109]}, "c": {"300 K": [-316, -139, -61, -15], "600 K": [-422, -235, -122, -38], "900 K": [-514, -323, -174, -66]}}, "conductivity_over_relaxation_time_1e18_per_ohm_m_s": {"300 K": [0.11, 1.0, 7.9, 41], "600 K": [0.096, 0.93, 7.2, 38], "900 K": [0.076, 0.74, 6.0, 34]}, "conductivity_over_relaxation_time_by_axis_1e18_per_ohm_m_s": {"a": {"300 K": [0.12, 1.2, 9.0, 48], "600 K": [0.11, 1.1, 8.1, 44], "900 K": [0.087, 0.85, 6.9, 40]}, "c": {"300 K": [0.078, 0.75, 5.7, 28], "600 K": [0.069, 0.67, 5.2, 24], "900 K": [0.054, 0.53, 4.3, 20]}}, "fermi_level_above_the_conduction_band_bottom_eV": {"300 K": [-0.03, 0.05, 0.25, 0.49], "600 K": [-0.12, 0.01, 0.21, 0.46], "900 K": [-0.25, -0.06, 0.15, 0.43]}, "conductivity_mass_in_electron_masses": {"300 K": [0.26, 0.27, 0.36, 0.69], "600 K": [0.29, 0.3, 0.39, 0.75], "900 K": [0.37, 0.38, 0.47, 0.84]}, "seebeck_mass_in_electron_masses": {"300 K": [0.25, 0.26, 0.41, 1.1], "600 K": [0.29, 0.3, 0.49, 1.2], "900 K": [0.41, 0.43, 0.6, 1.2]}, "highest_power_factor_over_relaxation_time_1e10_W_per_m_K2_s": {"300 K": 5.8, "600 K": 19, "900 K": 34}, "doping_at_that_power_factor_per_cm3": {"300 K": 4e+20, "600 K": 6e+20, "900 K": 8e+20}, "seebeck_coefficient_at_that_power_factor_microvolt_per_K": {"300 K": -52, "600 K": -83, "900 K": -108}, "with_a_coefficient_of_at_least_100_microvolt_per_K": {"highest_power_factor_over_relaxation_time_1e10_W_per_m_K2_s": {"300 K": 2.0, "600 K": 17}, "doping_at_that_power_factor_per_cm3": {"300 K": 1e+19, "600 K": 3e+20}, "seebeck_coefficient_at_that_power_factor_microvolt_per_K": {"300 K": -133, "600 K": -100}}, "gap_of_these_bands_eV": 2.73}, "structure": {"cell": {"a": 5.729, "c": 10.701}, "sites": [["Mg", "2a", 0, 0, 0], ["Ga", "2b", 0, 0, 0.5], ["Al", "2c", 0, 0.5, 0.25], ["Se", "8g", 0.2335, 0.2419, 0.636]], "relaxed_in": "r²SCAN+rVV10", "starting_structure": "a calculated one, made by putting other elements into a structure from the Materials Project or the Crystallography Open Database and relaxing it with the learned potential PET-OMat"}, "ground_state": {"method": "r²SCAN+rVV10", "program": "dft", "energy_above_hull_meV_per_atom": 1, "magnetic_order": "none"}, "notes_on_the_results": {"notes": ["The bands have a gap of 2.73 eV, against a gap of 2.85 eV without spin–orbit coupling.", "Within 0.3 eV of their bottom, the conduction bands have minima at Γ (one valley), at the zone-boundary point k = (0, 0, 1) (one valley, 0.26 eV higher) and at the zone-boundary point k = (0.5, 0.5, 0) (2 valleys, 0.29 eV higher). Here k is in the reciprocal axes of the conventional cell. Valleys with a barrier of under 15 meV between them count as one.", "The highest power factor is sought among the dopings of 10¹⁷ to 10²¹ per cm³ that give the coefficient the carriers' own sign, and leave the Fermi level within 0.5 eV of the gap. At 300 and 600 K its coefficient is under 100 μV/K in size, so the carriers' own conduction of heat would leave a poor thermoelectric."]}, "run_times": {"this_property": ["r²SCAN single point, 2 runs (7 atoms): 10 s (4×4×4 k-mesh) and 19 s (245 k-points) on 4 vCPUs (AMD EPYC).", "r²SCAN single point with band energies, 2 runs (7 atoms, 4×4×4 k-mesh): 12 s (bands at 18 k-points) and 19 s (bands at 62 k-points) on 4 vCPUs (AMD EPYC).", "r²SCAN+SOC single point with band energies, 3 runs (7 atoms, 4×4×4 k-mesh): from 12 s (bands at 39 k-points) to 34 s (bands at 156 k-points) on 16 vCPUs (AMD EPYC), summing to 78 s.", "BoltzTraP2, band interpolation and Boltzmann transport (7 atoms, 16 bands, 310 irreducible k-points): 9 s on 4 vCPUs (AMD EPYC).", "BoltzTraP2, band interpolation and search for valleys (7 atoms, 16 bands, 310 irreducible k-points): 5 s on 4 vCPUs (AMD EPYC).", "Together these used 26 vCPU-minutes."]}}